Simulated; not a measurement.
{"formula": "Ga2Se2S", "space_group": "I4_1md", "property": "phonon spectrum", "method": {"name": "harmonic phonons by finite displacements in r²SCAN+rVV10", "program": "The DFT code for the forces and phonopy 4.13 for the interpolation, with our own scripts for the force constants and sums", "known_error": "In our tests of r²SCAN on insulators without moments, the highest optical frequency at Γ, without any longitudinal shift, was typically 1.3% from the measured one (91 crystals) and the entropy at 298 K 1.2% (62), with nine in ten within about 6 and 4%, but one soft polar mode was 30% too low."}, "notes": ["The force constants are from frozen waves at 4 distinct wavevectors, on a superlattice that is at least 13 Å across.", "The LO–TO splitting is from Born charges and ε∞ found by perturbation theory with r²SCAN.", "The optical frequencies at Γ are without the shift of the longitudinal modes.", "The sums over the modes are given whether or not the crystal survives to each temperature, and leave out anharmonicity and thermal expansion.", "An instability between the calculated wavevectors could be missed, as could a weak one to a uniform strain.", "The Debye temperature is that of a Debye spectrum with the same mean frequency, and can lie far from the usual one, which rests on the sound waves.", "The dispersion's lines are in the reciprocal axes of the conventional cell, and run from Γ up to the wave that doubles the primitive cell. A point with * is interpolated, which is least sure for the lowest branches, and can make a real mode imaginary. At ζ = 0 the longitudinal modes have their shift for that direction.", "Wavevectors q are in the reciprocal axes of the conventional cell.", "The remaining notes are on the crystal's structure and ground state.", "The gap in r²SCAN+rVV10 is typically 20 to 30% too narrow, by our tests."], "caution": "The crystal's structure or ground state is in some doubt; see the notes after the results.", "values": {"has_imaginary_modes": false, "highest_frequency_cm-1": 403, "optical_frequencies_at_gamma_cm-1": [54, 64, 64, 75, 75, 95, 95, 96, 98, 144, 182, 183, 185, 195, 195, 223, 226, 226, 235, 238, 249, 249, 259, 348, 358, 380, 380], "highest_longitudinal_frequency_at_gamma_cm-1": 401, "frequencies_at_zone_boundary_cm-1": {"q = (1/2, 0, 1/2)": [18, 39, 42, 67, 68, 74, 80, 94, 96, 97, 105, 119, 138, 162, 183, 186, 194, 206, 218, 226, 227, 231, 243, 244, 254, 258, 350, 354, 380, 400], "q = (0, 0, 1)": [30, 30, 56, 56, 80, 80, 84, 84, 85, 85, 108, 108, 174, 174, 181, 181, 194, 194, 217, 217, 227, 227, 236, 236, 266, 266, 354, 354, 380, 380], "q = (1/2, 1/2, 0)": [32, 32, 59, 59, 84, 84, 92, 92, 102, 102, 116, 116, 132, 132, 186, 186, 206, 206, 222, 222, 225, 225, 244, 244, 255, 255, 350, 350, 394, 394]}, "dispersion_cm-1": {"(ζ, 0, 0)": {"ζ = 0": [0, 0, 0, 54, 64, 64, 75, 77, 95, 95, 96, 98, 144, 182, 183, 185, 195, 210, 223, 226, 235, 235, 238, 249, 251, 259, 348, 358, 380, 401], "ζ = 1/2*": [26, 38, 44, 67, 67, 76, 84, 88, 92, 96, 105, 120, 136, 162, 184, 186, 194, 209, 220, 226, 227, 230, 241, 243, 254, 257, 351, 354, 380, 401], "ζ = 1": [30, 30, 56, 56, 80, 80, 84, 84, 85, 85, 108, 108, 174, 174, 181, 181, 194, 194, 217, 217, 227, 227, 236, 236, 266, 266, 354, 354, 380, 380]}, "(ζ, ζ, 0)": {"ζ = 0": [0, 0, 0, 54, 64, 64, 75, 77, 95, 95, 96, 98, 144, 182, 183, 185, 195, 210, 223, 226, 235, 235, 238, 249, 251, 259, 348, 358, 380, 401], "ζ = 1/4*": [21, 43, 43, 61, 68, 74, 76, 89, 91, 101, 102, 107, 135, 165, 184, 186, 200, 207, 222, 225, 232, 232, 239, 250, 250, 255, 349, 354, 386, 399], "ζ = 1/2": [32, 32, 59, 59, 84, 84, 92, 92, 102, 102, 116, 116, 132, 132, 186, 186, 206, 206, 222, 222, 225, 225, 244, 244, 255, 255, 350, 350, 394, 394]}, "(0, 0, ζ)": {"ζ = 0": [0, 0, 0, 54, 64, 64, 75, 75, 95, 95, 96, 98, 150, 182, 183, 185, 195, 195, 226, 226, 226, 238, 249, 249, 259, 259, 348, 367, 380, 380], "ζ = 1/2*": [25, 25, 49, 58, 58, 66, 81, 81, 92, 94, 101, 101, 158, 181, 183, 183, 196, 196, 223, 225, 225, 226, 243, 243, 261, 265, 350, 362, 380, 380], "ζ = 1": [30, 30, 56, 56, 80, 80, 84, 84, 85, 85, 108, 108, 174, 174, 181, 181, 194, 194, 217, 217, 227, 227, 236, 236, 266, 266, 354, 354, 380, 380]}}, "density_of_states": {"bin_width_cm-1": 25, "percent_of_modes": [1, 7, 9, 16, 7, 3, 3, 10, 10, 14, 7, 0, 0, 1, 5, 6, 0]}, "mean_frequency_cm-1": 179, "mean_frequency_by_element_cm-1": {"Ga": 178, "Se": 159, "S": 220}, "debye_temperature_of_the_mean_frequency_K": 343, "widest_gap_cm-1": 81, "branch_groups": [{"branches": 12, "range_cm-1": [0, 120], "kinetic_energy_percent": {"Se": 40, "Ga": 38, "S": 22}}, {"branches": 4, "range_cm-1": [126, 187], "kinetic_energy_percent": {"Se": 49, "Ga": 48}}, {"branches": 2, "range_cm-1": [194, 211], "kinetic_energy_percent": {"Se": 48, "Ga": 40, "S": 12}}, {"branches": 8, "range_cm-1": [217, 267], "kinetic_energy_percent": {"Se": 53, "Ga": 41}}, {"branches": 2, "range_cm-1": [348, 367], "kinetic_energy_percent": {"S": 51, "Ga": 46}}, {"branches": 2, "range_cm-1": [380, 403], "kinetic_energy_percent": {"S": 74, "Ga": 25}}], "zero_point_energy_meV_per_atom": 33.2, "vibrational_free_energy_meV_per_atom": {"50 K": 32, "100 K": 28, "200 K": 7, "298 K": -24, "600 K": -162, "1000 K": -403}, "vibrational_entropy_J_per_K_mol_atoms": {"50 K": 5.1, "100 K": 13.1, "200 K": 25.8, "298 K": 34.7, "600 K": 51.4, "1000 K": 64.0}, "isochoric_heat_capacity_J_per_K_mol_atoms": {"50 K": 8.0, "100 K": 15.1, "200 K": 21.2, "298 K": 23.1, "600 K": 24.4, "1000 K": 24.8}, "isochoric_specific_heat_at_298_K_J_per_g_K": 0.35, "mean_on_site_force_constant_N_per_m": {"Ga": 171, "Se": 143, "S": 128}, "rms_displacement_along_one_axis_at_298_K_Å": {"Ga": 0.121, "Se": 0.119, "S": 0.176}, "rms_displacement_along_one_axis_at_0_K_Å": {"Ga": 0.046, "Se": 0.045, "S": 0.067}, "rms_displacement_by_axis_at_298_K_Å": {"Ga": {"c": 0.12, "perpendicular to c": 0.121}, "Se": {"c": 0.117, "perpendicular to c": 0.12}, "S": {"c": 0.128, "perpendicular to c": 0.195}}}, "structure": {"cell": {"a": 6.964, "c": 11.12}, "sites": [["Ga", "8b", 0, 0.2374, 0], ["Se", "8b", 0, 0.2436, 0.2167], ["S", "4a", 0, 0, 0.6353]], "relaxed_in": "r²SCAN+rVV10", "starting_structure": "a calculated one from the Alexandria database"}, "ground_state": {"method": "r²SCAN+rVV10", "program": "dft", "energy_above_hull_meV_per_atom": 54, "magnetic_order": "none"}, "notes_on_the_results": {"notes": ["The zone's boundary is listed only where a wave doubles the cell. The softest mode there has 47% of its kinetic energy on Se, 37% on Ga and 16% on S, and moves the atoms mostly perpendicular to c. S moves furthest.", "The remaining notes are on the crystal's structure and ground state.", "Another structure of this formula, one from OQMD in space group Cc, lies 50 meV per atom below the crystal."]}, "run_times": {"this_property": ["r²SCAN+rVV10 single point (10 atoms, 128 k-points): 22 s on 4 vCPUs (Intel Xeon).", "r²SCAN+rVV10 single point, 41 runs: from 10 s (10 atoms, 128 k-points) to 39 s (20 atoms, 64 k-points) on 16 vCPUs, summing to 17 min.", "r²SCAN DFPT permittivity and Born charges with their ground state (10 atoms, 75 k-points, further k-points of its own for the field's response): 28 s on 16 vCPUs (Intel Xeon).", "phonopy, phonon spectrum and thermal properties from given force constants (10 atoms): 4 s on 4 vCPUs (Intel Xeon).", "phonopy, phonon density of states from given force constants (10 atoms): 2 s on 4 vCPUs (Intel Xeon).", "phonopy, phonon dispersion from given force constants (10 atoms): 2 s on 4 vCPUs (Intel Xeon).", "Together these used 4.6 vCPU-hours."]}}